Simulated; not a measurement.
{"formula": "RaGdF5", "space_group": "C2/c", "property": "Mössbauer parameters", "of": {"nucleus": "155Gd"}, "method": {"name": "r²SCAN", "program": "dft", "known_error": "In our tests its isomer shifts missed 17 measured ones by 0.02 mm/s on average, of a range of 0.7."}, "notes": ["The parameters are for atoms at rest. Velocities are for the γ ray of 86.5 keV. The coupling is eQVzz, for the ground level's tabulated quadrupole moment Q of +1270 mb (Stone, IAEA, INDC(NDS)-0833, 2021).", "The isomer shift is against a source in SmPd₃, from the density at the nucleus by a straight line that is fitted to the measured shifts of 17 sites. Thirteen of those sites are in closely related silicides, and none is in an oxide. In our tests on three metals, Vzz was 0.4 to 1.6 times the measured one.", "Spin–orbit coupling is left out, which can move the gradients at and beside Gd. In our tests it moved some heavy elements' by next to nothing, and Bi's in Bi₂Se₃ by over half.", "The gradients are those of the magnetic state, whose order, uneven filling of the orbitals or slight distortion can give a site a gradient or an asymmetry that the structure's symmetry forbids.", "Where the asymmetry is near 1, the signs and Vzz's axis say little.", "The remaining notes are on the crystal's structure and ground state.", "Nearly all the compounds of Ra from which the hull is built are copies of like elements' compounds, so a missing competing phase is likelier than usual.", "The gap of a halide in r²SCAN is typically 25 to 35% too narrow, by our tests.", "With spin–orbit coupling a gap in r²SCAN is usually too narrow, so it needn't be nearer the real one than the gap without.", "r²SCAN can choose the wrong magnetic order, or give one to a crystal that really has none."], "caution": "The crystal's structure or ground state is in some doubt; see the notes after the results.", "structure": {"cell": {"a": 4.522, "b": 16.578, "c": 6.032, "beta": 92.45}, "sites": [["Ra", "4e", 0, 0.172, 0.25], ["Gd", "4e", 0, 0.4268, 0.25], ["F", "4e", 0, 0.8833, 0.25], ["F", "8f", 0.0118, 0.3173, 0.0138], ["F", "8f", 0.2247, 0.4659, 0.5909]], "relaxed_in": "r²SCAN", "starting_structure": "a guess, made by putting other elements into another crystal's structure, with its cell estimated from like compounds, by learned potentials and a fit to DFT's volumes"}, "values": {"sites": {"Gd": {"isomer_shift_mm_per_s": 0.61, "quadrupole_coupling_mm_per_s": 4.11, "Vzz_1e21_V_per_m2": 9.33, "asymmetry": 0.98}}}, "ground_state": {"method": "r²SCAN", "program": "dft", "energy_above_hull_meV_per_atom": 0, "magnetic_order": "ferromagnetic", "kind_of_order_is_decided_in_this_method": false}, "notes_on_the_results": {"notes": ["At Gd the asymmetry is so near 1 that the quadrupole coupling and Vzz have no sign.", "No hyperfine field is given, since in our tests at Eu and Gd its contact part was 3 to 8 times the whole measured field.", "The remaining notes are on the crystal's structure and ground state.", "The magnetic order is undecided, since the lowest states are too close to rank with confidence.", "The gap depends on the order: in r²SCAN and on the same k-points, another state, with opposed spins and no net moment, has a gap that is 0.08 eV wider."]}, "run_times": {"this_property": ["r²SCAN single point with electric field gradients (14 atoms, 162 k-points, spin-polarised): 20 s on 16 vCPUs (AMD EPYC)."]}}